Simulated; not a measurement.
{"fragment": "cyclo[CCCH2CHCHCHCHCH]", "formula": "C8H7", "face": "IrAl(110)", "about": "Part of a network of reactions for the thermal atomic layer deposition of IrAl on itself. The slab was cut from the crystal at rev-vdW-DF2's lattice (a = 3.006 Å), and is 6.5 Å thick, with its lowest 50% of atoms held and Al and Ir outermost. In rev-vdW-DF2 it had the lowest surface energy, by only 1 to 3%, of 8 endings of 5 low-index faces that aren't polar, each in its smallest cell, at chemical potentials midway between those of the film's equilibria with its two neighbouring solids. In rev-vdW-DF2's tests of this slab with Cl, CO and an adatom, a finer k-mesh than the energies' moved an energy of adsorption by up to 0.04 eV (2.2%), a wider cell (where the site was the same) by 0.02 eV (1.0%), and more held layers by 0.08 eV (4.1%), where the percentages are of those energies' mean size.", "method": "Plane-wave PAW DFT. rev-vdW-DF2 made the structures and vibrations, from starts that learned potentials proposed, and r²SCAN+rVV10, optB88-vdW and RPBE are single points on those structures. optB88-vdW is close kin to rev-vdW-DF2, so their agreement shows little, and RPBE has no dispersion, so it binds large fragments too weakly. A star marks what is adsorbed. Each fragment is alone in its cell on a clean face, where a film that grows is crowded and rough. Energies are electronic, with no zero-point energy unless they say so. The slab is Al32Ir32, with its lowest 32 atoms held, in a cell of 1.02 nm² by 22.5 Å, with a dipole correction. Its k-mesh is 2×2 shifted for structures and 3×3 for energies, which are extrapolated from a Gaussian smearing of 0.2 eV. Each energy had a search for lower electronic states. rev-vdW-DF2's also tested for a magnet, and the other methods have spin only where it found one. Free molecules and solids were relaxed in rev-vdW-DF2 too, in cells and meshes of their own, and each method has one cutoff for them and the slab. Atoms count as bonded within 1.22 times the sum of their covalent radii plus 0.1 Å, and hollows of different stacking aren't told apart. Wavenumbers are with the slab held still, so by the reduced mass the stretch of a bond to one of its atoms is too low, by up to about half where that atom is much the lighter.", "search": "The learned potential PET-MAD relaxed 112 starts, which were made by docking it at random sites. It then tried 96 changes to the lowest. Another learned potential relaxed 144 more starts. DFT relaxed 5 of the proposed structures.", "known_errors": ["Against 9 binding energies of H, O and small molecules on Ru, Rh and Ir, derived from measurements, the mean absolute error was 0.33 eV (29% of the mean size) in rev-vdW-DF2, 0.49 (43%) in r²SCAN+rVV10, 0.33 (29%) in optB88-vdW and 0.29 (25%) in RPBE. In rev-vdW-DF2, all of them were too strong. RPBE's error is mostly that of NH₃ and two alkanes, which it binds too weakly or not at all. In rev-vdW-DF2, 7 differences between them of over 0.2 eV (0.61 on average) were 25% off, and 100% had the right sign. So rev-vdW-DF2 missed our pass mark (0.2 eV and 25%, with differences under 50% off and 85% right in sign). Trends between faces are barely tested. No measured case had a halogen, a precursor or a large ligand, or was on Mo or a compound.", "A random 75 early fragments were searched again, about three times as hard and from another seed. In rev-vdW-DF2 that found a state over 0.1 eV lower (3% of a mean formation energy) in 6 of them, by at most 0.8 eV. The larger ones among them had had about 50 to 65 starts on PET-MAD, where later ones have 112."], "first_starts_that_became_something_else_on_PET-MAD": {"cyclo[CCCH2CHCHCHCCH]* + H*": 1, "[C]1[C][CH]2[CH][CH][CH][CH]2[CH2]1*": 1, "cyclo[CCCCH2CH2CHCHCH]*": 1, "[C]1[CH2][CH][CH]2[CH][CH][CH][C]12*": 1}, "formation_energy_eV": {"reaction": "8 CH4(g) → cyclo[CCCH2CHCHCHCHCH]* + 12.5 H2(g)", "rev-vdW-DF2": 8.2, "r²SCAN+rVV10": 9.17, "optB88-vdW": 8.34, "RPBE": 10.91, "range": "2.71 eV, 30% of their mean size (0.97 eV without RPBE)", "signs": "agree"}, "in_rev-vdW-DF2": {"bonded": "C to 1 Al and 1 Ir (×2); C to 1 Ir (×3)", "bonds_to_the_slab_Å": {"C1–Ir(s)": [2.11], "C1–Al(s)": [2.23], "C2–Ir(s)": [2.12], "C2–Al(s)": [2.16], "C6–Ir(s)": [2.28], "C8–Ir(s)": [2.3], "C10–Ir(s)": [2.22]}, "own_bonds_Å": {"C1–C2": 1.38, "C2–C3": 1.51, "C3–C6": 1.53, "C6–C8": 1.43, "C8–C10": 1.5, "C10–C12": 1.49, "C1–C14": 1.45, "C12–C14": 1.36}, "bader_charge_e": -0.97, "bader_charges_e": {"C1": -0.36, "C2": -0.41, "C3": 0.04, "C6": -0.12, "C8": -0.09, "C10": -0.09, "C12": -0.05, "C14": -0.07}, "work_function_eV": {"clean": 5.22, "with_it": 4.35}, "d_band_centre_of_the_bonded_atoms_when_clean_eV": -1.69, "largest_move_of_a_slab_atom_Å": 0.26, "wavenumbers_cm-1": "124 148 167 218 268 295 328 354 386 396 451 515 607 627 652 713 769 794 836 852 905 918 937 965 1005 1062 1072 1161 1208 1230 1253 1338 1343 1366 1403 1421 1455 1542 2903 2959 2980 3005 3021 3032 3049", "poses_and_their_eV_above_it_on_the_structures_mesh": [["C to 1 Al and 1 Ir (×2); C to 1 Ir (×3)", 0.0], ["C to 2 Al and 1 Ir (×2); C to 1 Ir (×4); C to 1 Al and 1 Ir", 0.23], ["C to 2 Al and 1 Ir; C to 1 Al and 1 Ir; C to 1 Ir (×3); C to 1 Al", 0.36], ["C to 2 Al and 1 Ir (×2); C to 1 Ir (×2); C to 1 Al and 1 Ir", 0.48], ["C to 2 Al and 1 Ir (×2); C to 1 Ir (×2); C to 1 Al and 1 Ir", 0.57]], "structure_Å": "C1 0.00 0.00 1.51; C2 0.70 1.18 1.46; C3 0.46 2.30 2.45; H4 0.21 1.88 3.44; H5 1.38 2.90 2.57; C6 -0.69 3.25 2.07; H7 -0.53 4.26 2.47; C8 -2.07 2.87 2.02; H9 -2.76 3.65 2.39; C10 -2.73 1.52 2.01; H11 -3.74 1.67 2.41; C12 -2.19 0.29 2.66; H13 -2.92 -0.20 3.31; C14 -1.02 -0.37 2.48; H15 -0.88 -1.33 2.99; Al(s) -0.61 1.22 -0.25; Ir(s) 0.39 -1.22 -0.17; Ir(s) 2.03 1.19 -0.18; Ir(s) -1.43 3.66 -0.04; Ir(s) -3.18 1.27 -0.15"}, "run_times": ["a search for a fragment's poses with the learned potential PET-MAD (79 atoms): 495 s on 16 vCPUs (Intel Xeon).", "relaxations with a learned potential, and not DFT (79 atoms): 25 s on one shared H100.", "rev-vdW-DF2 relaxation of a slab, 6 runs (64 to 79 atoms): 18 to 76 s each on 16 vCPUs (AMD EPYC, Intel Xeon).", "rev-vdW-DF2 single point on a slab, with a search for lower electronic states, 3 runs (64 to 79 atoms): 18 to 173 s each on 16 vCPUs (AMD EPYC).", "r²SCAN+rVV10 single point on a slab, with a search for lower electronic states, 2 runs (64 to 79 atoms): 67 to 129 s each on 16 vCPUs (AMD EPYC, Intel Xeon).", "optB88-vdW single point on a slab, with a search for lower electronic states, 2 runs (64 to 79 atoms): 24 to 37 s each on 16 vCPUs (AMD EPYC).", "RPBE single point on a slab, with a search for lower electronic states, 2 runs (64 to 79 atoms): 18 to 30 s each on 16 vCPUs (AMD EPYC).", "rev-vdW-DF2 force constants of an adsorbate by finite differences in the DFT code, 3 runs (79 atoms): 234 to 640 s each on 16 vCPUs (AMD EPYC)."]}